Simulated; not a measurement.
{"formula": "MgCo2Ge", "space_group": "Fm-3m", "property": "altermagnetism and spin splitting", "method": {"name": "r²SCAN", "program": "dft", "known_error": "Its classing of a given order agreed with a second analysis for all 137 antiferromagnets in our tests, so it is as sure as the calculated order and structure."}, "notes": ["The remaining notes are on the crystal's structure and ground state.", "r²SCAN puts the magnetic metals Cr, Fe and Co too low in energy beside many of their compounds, so one that has been made can seem unstable, most of all where that element is among its competing phases.", "r²SCAN can give a metal moments that are too large, or that the real one lacks, and can choose the wrong order."], "caution": "The crystal's structure or ground state is in some doubt; see the notes after the results.", "structure": {"cell": {"a": 5.798}, "sites": [["Mg", "4a", 0, 0, 0], ["Co", "8c", 0.25, 0.25, 0.25], ["Ge", "4b", 0.5, 0.5, 0.5]], "relaxed_in": "r²SCAN", "starting_structure": "a calculated one from the Alexandria database"}, "values": {"is_altermagnet": false, "largest_spin_moment_within_a_sphere_μB": 0.89}, "ground_state": {"method": "r²SCAN", "program": "dft", "energy_above_hull_meV_per_atom": 130, "magnetic_order": "antiferromagnetic"}, "notes_on_the_results": {"notes": ["In the calculated order, spins are opposed in 2/3 of the Co–Co pairs at 2.90 Å and in 2/3 at 4.10 Å. The real crystal's pattern can be another.", "It isn't an altermagnet, since a translation takes one spin's atoms to the other's, which makes the two spins' bands the same at every k-point. None of the orders that were searched is one.", "The remaining notes are on the crystal's structure and ground state.", "In its magnetic order, a distortion strains the crystal by up to 2.7%, which is averaged out in the structure that is given."]}}